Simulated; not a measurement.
{"formula": "Nb2Te3", "space_group": "C2/m", "property": "orbital make-up of the electronic states", "method": {"name": "r²SCAN+rVV10, with Löwdin's projections of the states", "program": "our DFT code", "known_error": "In our tests on 61 crystals, our DFT code and VASP agreed within 0.05 eV on a centre and 1 point on a share nine times in ten, but another choice of orbitals often changes a share by 10 to 60% of itself, and typically moves a centre by 0.1 eV, or by 0.3 for an early metal's d and 0.7 for a metal's p."}, "notes": ["Our DFT code projects the states on free atoms' orbitals, made orthogonal by Löwdin's method, and our own script averages over energy, so counts and shares are approximate.", "A shell's centre is the mean energy of the middle 80% of its filled states, over all its element's atoms, and its marks are the means around their 10% and 90% points. Its count includes its share of the bonds, so a formally empty shell has one too.", "Energies are from the Fermi level, and states are counted down to −17 eV. A shell may have gaps between its marks, so its centre is a mean and needn't be a level. Weight in a distant band can pull a mark far out, and the centre too.", "Densities of states are of both spins, and are converged to about 5%, except beside narrow peaks and in dips. Those at the Fermi level are averaged over about 0.1 eV, so beside a steep edge they take in its tail.", "The rest of the states lies in shells that aren't named, such as most elements' outer s, or in no orbital, as between the atoms. Most metals' empty p shells aren't projected on, so their neighbours' counts and shares take in part of that weight.", "These states are calculated without spin–orbit coupling, which would split Te 5p."], "values": {"filled_shells": {"Nb 4d": {"electrons_per_atom": 4.4, "centre_eV": -2.36, "lower_mark_eV": -6.6, "upper_mark_eV": -0.4}, "Te 5s": {"electrons_per_atom": 1.7, "centre_eV": -11.7, "lower_mark_eV": -12.6, "upper_mark_eV": -8.3}, "Te 5p": {"electrons_per_atom": 4.2, "centre_eV": -3.45, "lower_mark_eV": -5.4, "upper_mark_eV": -1.3}}, "states_at_the_fermi_level_per_eV_per_atom": 0.41, "mean_states_per_eV_per_atom_in_ranges_from_the_fermi_level": {"−1.5 to 0 eV": 0.67, "−0.3 to 0 eV": 0.67, "0 to 0.3 eV": 0.42, "0 to 1.5 eV": 0.46}, "shares_at_the_fermi_level_percent": {"Nb 4d": 67, "Te 5p": 29, "Te 5s": 2, "the rest": 3}, "states_at_the_fermi_level_per_eV_per_atom_of_its_element": {"Nb 4d": 0.68, "Te 5s": 0.011, "Te 5p": 0.2}}, "structure": {"cell": {"a": 15.147, "b": 3.696, "c": 10.548, "beta": 122.98}, "sites": [["Nb", "4i", 0.1683, 0, 0.3835], ["Nb", "4i", 0.2565, 0, 0.1268], ["Te", "4i", 0.0899, 0, 0.8246], ["Te", "4i", 0.3728, 0, 0.458], ["Te", "4i", 0.376, 0, 0.8478]], "relaxed_in": "r²SCAN+rVV10", "starting_structure": "a calculated one from the Materials Project"}, "ground_state": {"method": "r²SCAN+rVV10", "program": "our DFT code", "energy_above_hull_meV_per_atom": 19, "magnetic_order": "none"}, "notes_on_the_results": {"notes": ["Within 1.5 eV of the Fermi level the density of states, per eV and atom and averaged over about 0.1 eV, is highest (0.87) at −1.00 eV. It stays above half of that from −1.43 to −0.03 eV. Within 1.5 eV of the Fermi level it is lowest (0.21) at +0.70 eV."]}, "run_times": {"this_property": ["Our DFT code, r²SCAN+rVV10 single point with density of states (10 atoms, 10×10×10 k-mesh, 19×19×19 k-mesh for the density of states): 4.2 min on 16 vCPUs (AMD EPYC)."]}}